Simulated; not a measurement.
{"series": "Ions by the loss of X from Sn(NHMe)X3, in the gas", "what_changes": "the ligand X", "about": "These values are gathered from the members' own records, and the series may have further members that aren't given here. A pair of members is compared in the methods that have both. The methods disagree on it if two put it in opposite orders, each by more than any stated margin, and it's otherwise too close to tell if one is within that margin. Signs are counted likewise. A percentage is null where the mean size is within the margin. Agreement between methods doesn't show that they're right.", "quantities": [{"quantity": "the threshold at 0 K of dissociative attachment, with the electron on what is lost, in eV", "methods_and_checks": ["A threshold is the least energy that an electron has to bring for the parts at rest, with no barrier or resonance calculated, and a negative one means that the step gives out energy. Single points in PySCF, in a triple-zeta basis with diffuse functions (quadruple zeta for CCSD(T)), on ωB97X-D3(BJ) structures, with a shared spin–orbit shift and, unless the value is vertical, zero-point energy. A member may never have been made. Each ion has the lowest form that any start reached. Other isomers weren't searched for, and may lie lower. Thresholds of attachment aren't checked against measurements."], "members": [{"member": "e⁻ + SnH3(NHMe) → SnH2(NHMe) + H⁻ (X = H)", "ωB97M-V": 2.28, "PBE0-D3(BJ)": 2.31, "r²SCAN-D4": 2.18, "B2GP-PLYP-D3(BJ)": 2.45, "CCSD(T)": 2.35}, {"member": "e⁻ + SnMe3(NHMe) → SnMe2(NHMe) + CH3⁻ (X = Me)", "ωB97M-V": 2.8, "PBE0-D3(BJ)": 2.8, "r²SCAN-D4": 2.62, "B2GP-PLYP-D3(BJ)": 2.82, "CCSD(T)": 2.82}, {"member": "e⁻ + SnCl3(NHMe) → SnCl2(NHMe) + Cl⁻ (X = Cl)", "ωB97M-V": -0.03, "PBE0-D3(BJ)": -0.09, "r²SCAN-D4": -0.2, "B2GP-PLYP-D3(BJ)": -0.04, "CCSD(T)": 0.06}], "agreement": {"margin": 0.05, "all methods": {"on_each_member's_sign": {"agree": 2, "disagree": 1}, "on_each_pair's_order": {"agree": 3, "disagree": 0}}, "PBE0-D3(BJ) against ωB97M-V": {"on_each_member's_sign": {"agree": 2, "disagree": 0, "too_close_to_tell": 1}, "on_each_pair's_order": {"agree": 3, "disagree": 0}, "mean_difference": -0.01, "mean_absolute_difference_as_percent_of_the_mean_size": 1.8, "mean_absolute_difference_in_changes_between_members_as_percent_of_their_mean_size": 3.2}, "r²SCAN-D4 against ωB97M-V": {"on_each_member's_sign": {"agree": 2, "disagree": 0, "too_close_to_tell": 1}, "on_each_pair's_order": {"agree": 3, "disagree": 0}, "mean_difference": -0.15, "mean_absolute_difference_as_percent_of_the_mean_size": 8.8, "mean_absolute_difference_in_changes_between_members_as_percent_of_their_mean_size": 2.8}, "B2GP-PLYP-D3(BJ) against ωB97M-V": {"on_each_member's_sign": {"agree": 2, "disagree": 0, "too_close_to_tell": 1}, "on_each_pair's_order": {"agree": 3, "disagree": 0}, "mean_difference": 0.06, "mean_absolute_difference_as_percent_of_the_mean_size": 3.9, "mean_absolute_difference_in_changes_between_members_as_percent_of_their_mean_size": 6.4}, "CCSD(T) against ωB97M-V": {"on_each_member's_sign": {"agree": 2, "disagree": 0, "too_close_to_tell": 1}, "on_each_pair's_order": {"agree": 3, "disagree": 0}, "mean_difference": 0.06, "mean_absolute_difference_as_percent_of_the_mean_size": 3.5, "mean_absolute_difference_in_changes_between_members_as_percent_of_their_mean_size": 2.5}}}, {"quantity": "the threshold at 0 K of dissociative ionisation, in eV", "methods_and_checks": ["A threshold is the least energy that an electron has to bring for the parts at rest, with no barrier or resonance calculated, and a negative one means that the step gives out energy. Single points in PySCF, in a triple-zeta basis with diffuse functions (quadruple zeta for CCSD(T)), on ωB97X-D3(BJ) structures, with a shared spin–orbit shift and, unless the value is vertical, zero-point energy. A member may never have been made. Each ion has the lowest form that any start reached. Other isomers weren't searched for, and may lie lower. The check that follows covers only the members that are marked as within it. On 16 measured thresholds of dissociative ionisation (of halomethanes, three hydrides and three carbonyls), ωB97M-V is off by a mean of 0.25 eV (2.1%), which passes the limit of 3% that was set beforehand, as do its trends."], "members": [{"member": "e⁻ + SnH3(NHMe) → SnH2(NHMe)⁺ + H + 2 e⁻ (X = H)", "ωB97M-V": 9.78, "PBE0-D3(BJ)": 9.66, "r²SCAN-D4": 9.71, "B2GP-PLYP-D3(BJ)": 9.63, "CCSD(T)": 9.77}, {"member": "e⁻ + SnMe3(NHMe) → SnMe2(NHMe)⁺ + CH3 + 2 e⁻ (X = Me)", "ωB97M-V": 8.92, "PBE0-D3(BJ)": 8.78, "r²SCAN-D4": 8.65, "B2GP-PLYP-D3(BJ)": 8.78, "CCSD(T)": 8.92}, {"member": "e⁻ + SnCl3(NHMe) → SnCl2(NHMe)⁺ + Cl + 2 e⁻ (X = Cl)", "ωB97M-V": 11.42, "PBE0-D3(BJ)": 11.34, "r²SCAN-D4": 11.41, "B2GP-PLYP-D3(BJ)": 11.32, "CCSD(T)": 11.4}], "agreement": {"margin": 0.05, "all methods": {"on_each_member's_sign": {"agree": 3, "disagree": 0}, "on_each_pair's_order": {"agree": 3, "disagree": 0}}, "PBE0-D3(BJ) against ωB97M-V": {"on_each_member's_sign": {"agree": 3, "disagree": 0}, "on_each_pair's_order": {"agree": 3, "disagree": 0}, "mean_difference": -0.113, "mean_absolute_difference_as_percent_of_the_mean_size": 1.1, "mean_absolute_difference_in_changes_between_members_as_percent_of_their_mean_size": 2.4}, "r²SCAN-D4 against ωB97M-V": {"on_each_member's_sign": {"agree": 3, "disagree": 0}, "on_each_pair's_order": {"agree": 3, "disagree": 0}, "mean_difference": -0.117, "mean_absolute_difference_as_percent_of_the_mean_size": 1.2, "mean_absolute_difference_in_changes_between_members_as_percent_of_their_mean_size": 10.4}, "B2GP-PLYP-D3(BJ) against ωB97M-V": {"on_each_member's_sign": {"agree": 3, "disagree": 0}, "on_each_pair's_order": {"agree": 3, "disagree": 0}, "mean_difference": -0.13, "mean_absolute_difference_as_percent_of_the_mean_size": 1.3, "mean_absolute_difference_in_changes_between_members_as_percent_of_their_mean_size": 2.0}, "CCSD(T) against ωB97M-V": {"on_each_member's_sign": {"agree": 3, "disagree": 0}, "on_each_pair's_order": {"agree": 3, "disagree": 0}, "mean_difference": -0.01, "mean_absolute_difference_as_percent_of_the_mean_size": 0.1, "mean_absolute_difference_in_changes_between_members_as_percent_of_their_mean_size": 0.8}}}, {"quantity": "the threshold at 0 K of dissociative attachment, with the electron on what remains, in eV", "methods_and_checks": ["A threshold is the least energy that an electron has to bring for the parts at rest, with no barrier or resonance calculated, and a negative one means that the step gives out energy. Single points in PySCF, in a triple-zeta basis with diffuse functions (quadruple zeta for CCSD(T)), on ωB97X-D3(BJ) structures, with a shared spin–orbit shift and, unless the value is vertical, zero-point energy. A member may never have been made. Each ion has the lowest form that any start reached. Other isomers weren't searched for, and may lie lower. Thresholds of attachment aren't checked against measurements."], "members": [{"member": "e⁻ + SnH3(NHMe) → SnH2(NHMe)⁻ + H (X = H)", "ωB97M-V": 1.22, "PBE0-D3(BJ)": 1.16, "r²SCAN-D4": 1.13, "B2GP-PLYP-D3(BJ)": 1.17, "CCSD(T)": 1.2}, {"member": "e⁻ + SnMe3(NHMe) → SnMe2(NHMe)⁻ + CH3 (X = Me)", "ωB97M-V": 1.21, "PBE0-D3(BJ)": 1.2, "r²SCAN-D4": 0.96, "B2GP-PLYP-D3(BJ)": 1.15, "CCSD(T)": 1.16}, {"member": "e⁻ + SnCl3(NHMe) → SnCl2(NHMe)⁻ + Cl (X = Cl)", "ωB97M-V": 0.2, "PBE0-D3(BJ)": 0.25, "r²SCAN-D4": 0.24, "B2GP-PLYP-D3(BJ)": 0.13, "CCSD(T)": 0.19}], "agreement": {"margin": 0.05, "all methods": {"on_each_member's_sign": {"agree": 3, "disagree": 0}, "on_each_pair's_order": {"agree": 2, "disagree": 0, "too_close_to_tell": 1}}, "PBE0-D3(BJ) against ωB97M-V": {"on_each_member's_sign": {"agree": 3, "disagree": 0}, "on_each_pair's_order": {"agree": 2, "disagree": 0, "too_close_to_tell": 1}, "mean_difference": -0.00667, "mean_absolute_difference_as_percent_of_the_mean_size": 4.6, "mean_absolute_difference_in_changes_between_members_as_percent_of_their_mean_size": 10.8}, "r²SCAN-D4 against ωB97M-V": {"on_each_member's_sign": {"agree": 3, "disagree": 0}, "on_each_pair's_order": {"agree": 2, "disagree": 0, "too_close_to_tell": 1}, "mean_difference": -0.1, "mean_absolute_difference_as_percent_of_the_mean_size": 14.4, "mean_absolute_difference_in_changes_between_members_as_percent_of_their_mean_size": 28.4}, "B2GP-PLYP-D3(BJ) against ωB97M-V": {"on_each_member's_sign": {"agree": 3, "disagree": 0}, "on_each_pair's_order": {"agree": 2, "disagree": 0, "too_close_to_tell": 1}, "mean_difference": -0.06, "mean_absolute_difference_as_percent_of_the_mean_size": 6.8, "mean_absolute_difference_in_changes_between_members_as_percent_of_their_mean_size": 2.0}, "CCSD(T) against ωB97M-V": {"on_each_member's_sign": {"agree": 3, "disagree": 0}, "on_each_pair's_order": {"agree": 2, "disagree": 0, "too_close_to_tell": 1}, "mean_difference": -0.0267, "mean_absolute_difference_as_percent_of_the_mean_size": 3.0, "mean_absolute_difference_in_changes_between_members_as_percent_of_their_mean_size": 3.9}}}]}